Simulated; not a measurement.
{"formula": "MnPd2Sn4", "space_group": "R-3m", "property": "magnetic ground state among collinear orders", "method": {"name": "r²SCAN", "program": "dft", "known_error": "On metals of V to Ni other than oxides and halides in our tests, it told rightly whether a magnet has a net moment or is an antiferromagnet in 82 of 96, made strong magnets' net moments 14% too large on average, and gave moments to 13 of 22 that have no magnetic order. Its competing phases and elements may have used any of our builds. Put on one zero, their energies agreed within 0.13 meV per atom in nine of ten, but about one magnetic run in fifty ended in another state."}, "notes": ["The moments are spins alone, and a site's is that within a sphere whose radius is about 0.4 of its atom's shortest bond.", "A label such as Sn2 counts that element's sites, in the structure's order.", "The values with spin–orbit coupling rest on a further run, with no atom moved and the spins started along c. All the others leave it out.", "r²SCAN puts grey tin, the reference for Sn, about 0.1 eV per atom too far below white tin, the metal (against the real difference in Mehl et al., arXiv:2010.07168). So a metal's formation energy can be about 0.1 eV too high for each Sn atom, as our fit to measured intermetallics also finds, with a wide scatter. That changes its energy above the hull only where elemental Sn is a competing phase.", "Plain r²SCAN's moments in the antiferromagnetic metals that we tested were about right where the measured ones are large, but 1 to 2 μB too high where those are about 2 μB or less. Plain r²SCAN also gives moments, small or large, to many metals that have no magnetic order."], "caution": "Some of these results are doubtful; see the notes after them.", "values": {"magnetic_order": "antiferromagnetic", "kind_of_order_is_decided_in_this_method": true, "net_moment_μB_per_formula_unit": 0.0, "site_moments_μB": {"Mn": [3.97, -3.97], "Pd": [0.07, -0.07], "Sn2": [0.07, -0.07]}, "with_spin_orbit": {"sizes_of_spin_moments_μB": {"Mn": 3.96}}, "without_it_on_the_same_k_points": {"sizes_of_spin_moments_μB": {"Mn": 3.96}}, "list_of_orders": [{"order": "the ground state's order (spins opposed in none of the Mn–Mn pairs at 4.36 Å and all at 9.51 Å)", "energy_meV_per_magnetic_atom": -35}, {"order": "parallel spins", "energy_meV_per_magnetic_atom": 0}, {"order": "spins opposed in 2/3 of the Mn–Mn pairs at 4.36 Å and 2/3 at 9.51 Å", "energy_meV_per_magnetic_atom": 59}, {"order": "spins opposed in 2/3 of the Mn–Mn pairs at 4.36 Å and 1/3 at 9.51 Å", "energy_meV_per_magnetic_atom": 61}]}, "structure": {"cell": {"a": 4.356, "c": 27.633}, "sites": [["Mn", "3a", 0, 0, 0], ["Pd", "6c", 0, 0, 0.0962], ["Sn", "6c", 0, 0, 0.2005], ["Sn", "6c", 0, 0, 0.3846]], "relaxed_in": "r²SCAN", "starting_structure": "a calculated one from the Alexandria database"}, "ground_state": {"method": "r²SCAN", "program": "dft", "energy_above_hull_meV_per_atom": 12}, "notes_on_the_results": {"notes": ["By their coarse meshes of k-points, the list's energies can be several meV off.", "Spins are parallel out to 8.71 Å, and opposed in all of the Mn–Mn pairs at 9.55 Å and in all at 10.49 Å. The spins form alternating (001) layers, 9.2 Å apart.", "This is the lowest state found from four collinear starts. The list's distances and energies, per Mn, are from rougher runs with fewer k-points, on the structure relaxed from parallel spins. With the two compared states relaxed and with the full k-points, this state lies 37 meV per Mn below parallel spins."]}}